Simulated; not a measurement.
{"formula": "SrAu2Bi", "space_group": "Fm-3m", "property": "Mössbauer parameters", "of": {"nucleus": "197Au"}, "method": {"name": "r²SCAN+rVV10", "program": "dft", "known_error": "In our tests on ten salts, and no alloy, its splittings missed the measured ones by 0.4 mm/s on average, and by as much where they were small."}, "notes": ["The parameters are for atoms at rest. They are calculated with harder PAW data than usual. Velocities are for the γ ray of 77.3 keV.", "The line was fitted to shifts from −1.47 to +2.45 mm/s, so one outside that range may be further off.", "The values leave out spin–orbit coupling."], "values": {"sites": {"Au": {"isomer_shift_mm_per_s": null, "quadrupole_splitting_mm_per_s": 0}}}, "structure": {"cell": {"a": 7.306}, "sites": [["Sr", "4a", 0, 0, 0], ["Au", "8c", 0.25, 0.25, 0.25], ["Bi", "4b", 0.5, 0.5, 0.5]], "relaxed_in": "r²SCAN+rVV10", "starting_structure": "a calculated one from the Alexandria database"}, "ground_state": {"method": "r²SCAN+rVV10", "program": "dft", "energy_above_hull_meV_per_atom": 133, "magnetic_order": "none"}, "notes_on_the_results": {"notes": ["At Au the isomer shift comes out as +4.76 mm/s.", "By Löwdin's projections, Au's d orbitals hold 9.73 electrons. These counts move charge from anions to cations, so they compare only between sites with like neighbours, and to about 0.03 electron.", "The isomer shift is against a source in Pt, from the density at the nucleus by a straight line that is fitted to the measured shifts of 12 sites. It misses those by nearly a fifth of their range, so the shift isn't given as a value."]}, "run_times": {"this_property": ["r²SCAN+rVV10 single point with electric field gradients (4 atoms, 22×22×22 k-mesh, 800 eV cutoff): 18 s on 16 vCPUs (AMD EPYC).", "r²SCAN+rVV10 single point with electric field gradients (4 atoms, 16×16×16 k-mesh, 800 eV cutoff): 27 s on 4 vCPUs (AMD EPYC).", "r²SCAN+rVV10 single point (4 atoms, 13×13×13 k-mesh): 13 s on 4 vCPUs (AMD EPYC).", "Together these used 7.5 vCPU-minutes."]}}